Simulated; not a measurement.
{"formula": "NiAl3", "space_group": "Pnma", "property": "core-level binding energy in X-ray photoemission", "of": {"line": "Ni 2p3/2"}, "method": {"name": "HSE06 without the valence electrons' spin–orbit coupling, with a core electron lifted to the Fermi level on one atom in a supercell of 32 atoms, and the valence electrons relaxed (ΔSCF)", "program": "dft", "known_error": "In our tests without moments, this calculation in HSE06 put 15 measured lines of elements past Ti too low by 0.4 to 2.8 eV, so only differences between one element's crystals should be set against measurements."}, "notes": ["The energies are the calculation's own, with no measured line to set their scale. In the supercell, the DFT code's search for a lower state of the electrons was off. Satellites, vibrations and surfaces are left out."], "structure": {"cell": {"a": 6.587, "b": 7.305, "c": 4.761}, "sites": [["Ni", "4c", 0.1296, 0.25, 0.0558], ["Al", "4c", 0.4902, 0.25, 0.916], ["Al", "8d", 0.1707, 0.5568, 0.8657]], "relaxed_in": "r²SCAN", "starting_structure": "a calculated one from the Materials Project"}, "values": {"binding_energy_from_the_fermi_level_eV": 851.49, "counted_from": "the Fermi level"}, "ground_state": {"method": "r²SCAN", "program": "dft", "energy_above_hull_meV_per_atom": 0, "magnetic_order": "none"}, "notes_on_the_results": {"notes": ["The same calculation in plain r²SCAN gives 856.80 eV. Part of that difference is the core's own, and alike in all of the element's crystals."]}, "run_times": {"this_property": ["HSE06 single point (16 atoms, 128 k-points): 2.1 min on 16 vCPUs (AMD EPYC).", "HSE06 ΔSCF core-level binding energy from a ground state and a spin-polarised core-hole run (32 atoms, 4×4×4 k-mesh): 16 min on 32 vCPUs (AMD EPYC).", "r²SCAN single point (16 atoms, 128 k-points): 9 s on 4 vCPUs (AMD EPYC).", "r²SCAN ΔSCF core-level binding energy from a ground state and a spin-polarised core-hole run (32 atoms, 4×4×4 k-mesh): 69 s on 16 vCPUs (AMD EPYC).", "Together these used 9.2 vCPU-hours."]}}